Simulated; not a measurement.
{"material": "amorphous SiO₂/largely crystalline HfO₂ with an oxide layer of 75% Zr and 25% Sr", "family": "dipole layers between amorphous silica and largely crystalline hafnia", "design": {"dopant": "Sr", "codopant": "Zr", "share": 75}, "added_cations_1e14_per_cm2": {"Sr": 1.81, "Zr": 5.44}, "method": "Learned potentials made this structure. NEP89 quenched the two films, and PET-MAD relaxed them, and then, with every mass set to 25 u, melted the middle of the stack at 5000 K, held it at 3200 K for 4.5 ps, cooled it to 1400 K in 9 ps and then to 100 K, and relaxed it. r²SCAN at 500 eV (PAW, Γ point, dipole correction) then relaxed it for up to 12 steps, towards 0.12 eV/Å. Atoms tagged 0 stayed where the potentials put them, and those tagged 2 moved as one body. The undoped stacks' and crystalline oxides' values were calculated beforehand in the DFT code, with the same PAW files. A threshold shift is the vacuum step of a blank, which is the same stack with a layer of HfO₂, less this stack's.", "check_against_measurements": "This method missed its check: for six elements, differences between mean shifts were 0.32 V off, where 0.25 was allowed and predicting no change gives 0.44. That supports a large change's direction, and not its size. The other quantities are unchecked. Measured with Sr alone, in other stacks: the most negative of five caps of unknown dose (Kirsch et al., Applied Physics Letters, 2008), whose shifts were 0.25 to 0.6 V in size (Sivasubramani et al., VLSI Symposium 2007). No measured shift was compared for Zr.", "limits": "There is no silicon channel, gate metal or fixed charge, and the layer was put at the interface by hand. The potentials have no explicit long-range electrostatics. PET-MAD's energies favour large dipoles more than r²SCAN's do, so it probably exaggerates differences between layers. The slab's free faces can set its gap. The melt's height is fixed by an assumed volume for each oxide, which the added thickness mostly repeats.", "note": "This is one small glass. Its step scatters from glass to glass by 0.6 to 1.2 V, depending on the layer, so only the mean of many is a prediction. A state's shares are as the DFT code divides it among the atoms, and another division would give other shares.", "zero_of_the_shifts": "The blank only adds HfO₂ to HfO₂, which should shift nothing, yet its vacuum step lies 0.26 ± 0.05 V from that of the stack with no layer, for an unknown cause. So the zero of these shifts is unsure by about that much, and those from the blank were mostly more negative than the measured ones.", "threshold_shift_of_all_cells_V": {"mean": -0.429, "standard_error": 0.064, "cells": 127, "mean_from_the_stack_with_no_layer": -0.161}, "r2SCAN": {"vacuum_step_hafnia_less_silica_eV": -0.933, "slab_gap_eV": 4.158, "highest_filled_state_shares": {"O": 0.95, "Si": 0.0, "Hf": 0.05, "Zr": 0.0, "Sr": 0.0}, "lowest_empty_state_shares": {"O": 0.38, "Si": 0.0, "Hf": 0.17, "Zr": 0.43, "Sr": 0.02}, "threshold_shift_V": 0.159, "largest_force_left_eV_per_angstrom": 0.088, "dopants": {"Sr": {"effective_coordination_number": 5.32, "oxygen_bond_angstrom": 2.594, "share_of_its_oxygens_on_Si": 0.33, "share_of_its_oxygens_on_Hf": 0.67}, "Zr": {"effective_coordination_number": 5.24, "oxygen_bond_angstrom": 2.074, "share_of_its_oxygens_on_Si": 0.27, "share_of_its_oxygens_on_Hf": 0.65}}, "Si_O_Si_bridges": 44, "oxygens_on_one_Si": 8, "O_O_bonds": 0}, "structure_from_the_learned_potentials": {"cell_angstrom": [10.5, 10.5, 29.0], "elements": "O O O O O O Si O O O O Si O Si O O O O O O Si Si O O O Si O O Si Si O O Si O O O Si Si O O O Si O Si O Si O O O O O Si Si Si O O Si Si O Si O Si O Si O O O Si O O O Si O O O Hf O O O Hf Hf Hf O O O Hf Hf O O O O O O O O O O O Hf O O Hf O Hf O Hf O O Hf Hf O O Hf O O Hf Hf Hf O O O O O Hf Hf Hf O O O O O O Hf O O O Hf Hf O O Hf Hf O O Zr O Zr O O O Sr O O O Zr O O O O O O Zr Sr O Zr Zr", "tags": "1000110101101101010001000110101111010011010010111001100011011011001000101211222212112122121222211111122121122121211221122221211112122112111222121111111111111111111111", "positions_angstrom": [[0.728, 5.432, 10.384], [0.661, 9.747, 8.132], [6.392, 0.08, 5.867], [7.056, 6.276, 7.757], [1.457, 0.563, 12.342], [6.658, 4.463, 9.765], [3.548, 4.322, 8.378], [3.528, 9.25, 12.515], [1.014, 5.761, 5.509], [1.808, 9.189, 10.521], [8.733, 6.773, 12.383], [2.032, 4.522, 5.808], [4.522, 6.925, 11.733], [6.732, 9.321, 9.881], [0.21, 8.219, 6.014], [8.704, 2.214, 9.431], [8.786, 9.761, 6.856], [3.653, 5.337, 9.664], [6.623, 9.384, 8.281], [3.448, 2.837, 9.026], [7.683, 5.137, 8.687], [4.897, 8.502, 12.053], [4.848, 4.446, 7.409], [6.923, 8.059, 5.931], [3.56, 4.6, 5.156], [10.234, 6.384, 9.523], [5.004, 4.316, 11.739], [0.083, 6.417, 7.92], [1.555, 10.269, 9.352], [8.781, 2.547, 7.881], [7.526, 8.015, 10.376], [2.575, 5.168, 12.157], [0.806, 9.082, 14.49], [5.99, 8.692, 13.267], [0.452, 0.403, 5.753], [1.084, 3.077, 11.593], [10.4, 6.648, 6.31], [6.131, 1.59, 6.434], [7.487, 4.475, 12.516], [9.43, 1.518, 11.782], [1.228, 3.154, 5.359], [1.035, 4.688, 11.792], [7.602, 1.926, 6.993], [0.953, 1.858, 6.32], [10.076, 7.806, 10.32], [5.069, 4.354, 5.802], [8.787, 5.723, 9.691], [5.318, 9.243, 10.662], [6.861, 2.35, 11.312], [2.431, 1.623, 6.929], [10.278, 2.245, 7.374], [0.539, 1.573, 11.444], [8.141, 1.526, 10.766], [3.51, 1.493, 8.121], [5.62, 2.829, 5.482], [5.017, 1.381, 7.588], [8.817, 8.005, 11.366], [6.546, 3.95, 11.325], [8.871, 6.285, 5.824], [3.94, 5.469, 11.277], [0.77, 1.065, 9.924], [7.275, 6.494, 6.165], [0.825, 2.098, 15.294], [1.992, 9.524, 12.092], [2.263, 4.556, 7.42], [8.531, 4.134, 7.749], [7.586, 0.098, 10.347], [10.399, 9.663, 6.686], [6.222, 5.468, 5.41], [3.064, 0.186, 8.931], [1.024, 8.547, 12.961], [7.186, 9.444, 6.746], [7.648, 3.641, 18.955], [4.072, 10.158, 23.832], [8.325, 7.442, 14.924], [9.235, 7.613, 19.63], [9.309, 2.512, 21.83], [7.569, 7.718, 23.786], [7.574, 10.161, 23.835], [5.82, 3.759, 23.414], [5.941, 2.546, 19.497], [7.571, 1.101, 22.309], [0.569, 1.293, 20.1], [9.221, 1.079, 18.053], [4.07, 2.465, 23.781], [0.415, 10.24, 18.751], [4.075, 6.346, 22.308], [9.322, 10.482, 22.021], [8.208, 8.261, 17.732], [4.069, 4.909, 23.84], [3.975, 8.298, 18.474], [2.315, 2.505, 21.829], [0.575, 4.905, 23.844], [9.317, 7.759, 21.829], [5.824, 10.482, 22.017], [3.886, 5.349, 15.99], [8.366, 2.659, 15.915], [8.716, 9.278, 12.378], [2.448, 2.574, 19.663], [7.534, 6.712, 20.197], [0.388, 8.208, 18.313], [5.824, 9.011, 23.407], [5.817, 2.509, 21.826], [2.538, 1.032, 16.002], [7.57, 4.91, 23.844], [9.331, 2.539, 19.634], [7.607, 1.388, 20.171], [0.565, 2.463, 23.785], [9.319, 3.76, 23.419], [5.73, 7.468, 19.587], [5.823, 5.23, 22.024], [2.223, 9.696, 19.493], [7.572, 6.349, 22.314], [3.971, 6.475, 20.169], [5.706, 6.221, 18.082], [2.325, 9.008, 23.407], [0.575, 6.343, 22.312], [7.601, 10.245, 18.153], [0.609, 3.771, 20.157], [2.331, 7.754, 21.822], [7.564, 2.467, 23.787], [4.079, 7.716, 23.78], [9.323, 5.233, 22.032], [2.299, 7.719, 19.588], [4.071, 1.096, 22.307], [0.656, 5.017, 18.676], [0.547, 6.557, 20.198], [9.118, 9.608, 19.588], [4.032, 10.232, 16.586], [0.58, 7.714, 23.779], [5.415, 3.62, 17.488], [2.323, 5.227, 22.022], [9.322, 9.012, 23.412], [0.745, 0.091, 16.87], [3.671, 2.569, 15.227], [0.573, 10.154, 23.838], [8.229, 4.268, 16.993], [4.204, 10.355, 18.556], [2.228, 6.332, 18.064], [2.32, 10.479, 22.018], [0.57, 1.095, 22.311], [2.321, 3.759, 23.414], [9.985, 3.537, 17.874], [5.824, 7.758, 21.822], [7.807, 9.175, 14.165], [5.935, 1.084, 18.138], [5.15, 3.91, 15.607], [6.098, 9.378, 19.227], [4.193, 3.747, 19.755], [0.81, 7.765, 15.468], [3.43, 7.974, 16.026], [4.138, 1.246, 20.176], [2.157, 9.9, 14.813], [9.651, 5.353, 15.748], [9.611, 7.326, 16.558], [2.232, 3.876, 18.054], [9.37, 6.015, 18.157], [0.101, 4.927, 13.107], [9.904, 9.912, 14.651], [7.013, 4.84, 15.319], [7.78, 10.306, 15.98], [4.025, 5.15, 18.256], [1.581, 4.322, 15.105], [2.708, 1.346, 18.06], [9.681, 1.146, 15.94], [8.623, 5.48, 13.803]]}, "structure_after_r2SCAN": {"cell_angstrom": [10.5, 10.5, 29.0], "elements": "O O O O O O Si O O O O Si O Si O O O O O O Si Si O O O Si O O Si Si O O Si O O O Si Si O O O Si O Si O Si O O O O O Si Si Si O O Si Si O Si O Si O Si O O O Si O O O Si O O O Hf O O O Hf Hf Hf O O O Hf Hf O O O O O O O O O O O Hf O O Hf O Hf O Hf O O Hf Hf O O Hf O O Hf Hf Hf O O O O O Hf Hf Hf O O O O O O Hf O O O Hf Hf O O Hf Hf O O Zr O Zr O O O Sr O O O Zr O O O O O O Zr Sr O Zr Zr", "tags": "1000110101101101010001000110101111010011010010111001100011011011001000101211222212112122121222211111122121122121211221122221211112122112111222121111111111111111111111", "positions_angstrom": [[0.75, 5.388, 10.337], [0.661, 9.747, 8.132], [6.392, 0.08, 5.867], [7.056, 6.276, 7.757], [1.436, 0.47, 12.303], [6.634, 4.421, 9.708], [3.548, 4.322, 8.378], [3.52, 9.158, 12.45], [1.014, 5.761, 5.509], [1.833, 9.132, 10.453], [8.777, 6.695, 12.309], [2.032, 4.522, 5.808], [4.542, 6.85, 11.694], [6.752, 9.276, 9.873], [0.21, 8.219, 6.014], [8.702, 2.196, 9.426], [8.786, 9.761, 6.856], [3.653, 5.338, 9.648], [6.623, 9.384, 8.281], [3.448, 2.837, 9.026], [7.683, 5.137, 8.687], [4.898, 8.427, 12.013], [4.848, 4.446, 7.409], [6.923, 8.059, 5.931], [3.56, 4.6, 5.156], [10.236, 6.353, 9.511], [4.998, 4.235, 11.702], [0.083, 6.417, 7.92], [1.564, 10.249, 9.337], [8.781, 2.547, 7.881], [7.522, 7.947, 10.333], [2.592, 5.094, 12.132], [0.817, 8.834, 14.348], [5.958, 8.552, 13.25], [0.452, 0.403, 5.753], [1.124, 3.008, 11.544], [10.4, 6.648, 6.31], [6.131, 1.59, 6.434], [7.515, 4.389, 12.384], [9.43, 1.494, 11.771], [1.228, 3.154, 5.359], [1.057, 4.621, 11.727], [7.602, 1.926, 6.993], [0.953, 1.858, 6.32], [10.077, 7.787, 10.27], [5.069, 4.354, 5.802], [8.794, 5.684, 9.699], [5.34, 9.204, 10.652], [6.82, 2.262, 11.254], [2.431, 1.623, 6.929], [10.278, 2.245, 7.374], [0.539, 1.515, 11.424], [8.145, 1.476, 10.746], [3.51, 1.493, 8.121], [5.62, 2.829, 5.482], [5.017, 1.381, 7.588], [8.82, 7.943, 11.322], [6.529, 3.869, 11.247], [8.871, 6.285, 5.824], [3.949, 5.405, 11.254], [0.751, 1.024, 9.904], [7.275, 6.494, 6.165], [0.902, 1.87, 15.112], [1.984, 9.436, 12.029], [2.263, 4.556, 7.42], [8.531, 4.134, 7.749], [7.636, 0.035, 10.326], [10.399, 9.663, 6.686], [6.222, 5.468, 5.41], [3.064, 0.186, 8.931], [0.998, 8.39, 12.789], [7.186, 9.444, 6.746], [7.737, 3.322, 18.79], [4.192, 9.816, 23.576], [8.338, 7.239, 14.836], [9.351, 7.302, 19.429], [9.429, 2.169, 21.575], [7.688, 7.376, 23.531], [7.694, 9.818, 23.579], [5.94, 3.417, 23.159], [6.032, 2.22, 19.266], [7.691, 0.758, 22.054], [0.7, 0.972, 19.863], [9.344, 0.783, 17.864], [4.19, 2.123, 23.526], [0.538, 9.926, 18.523], [4.195, 6.003, 22.053], [9.442, 10.139, 21.765], [8.279, 7.98, 17.584], [4.189, 4.566, 23.584], [4.102, 7.954, 18.188], [2.435, 2.163, 21.574], [0.695, 4.563, 23.589], [9.436, 7.417, 21.573], [5.944, 10.14, 21.762], [3.992, 5.051, 15.747], [8.39, 2.399, 15.755], [8.69, 9.209, 12.329], [2.56, 2.26, 19.418], [7.65, 6.39, 19.961], [0.477, 7.896, 18.065], [5.944, 8.668, 23.151], [5.937, 2.166, 21.571], [2.623, 0.774, 15.786], [7.69, 4.568, 23.588], [9.44, 2.231, 19.394], [7.714, 1.013, 19.901], [0.685, 2.121, 23.529], [9.438, 3.418, 23.163], [5.857, 7.132, 19.331], [5.943, 4.887, 21.769], [2.349, 9.347, 19.236], [7.691, 6.006, 22.059], [4.095, 6.141, 19.896], [5.865, 5.847, 17.854], [2.445, 8.665, 23.152], [0.695, 6.0, 22.056], [7.698, 9.974, 18.036], [0.718, 3.456, 19.911], [2.451, 7.412, 21.567], [7.684, 2.124, 23.532], [4.198, 7.374, 23.524], [9.443, 4.89, 21.776], [2.428, 7.378, 19.322], [4.191, 0.754, 22.051], [0.751, 4.695, 18.428], [0.68, 6.234, 19.943], [9.269, 9.299, 19.399], [4.104, 9.934, 16.329], [0.7, 7.371, 23.523], [5.572, 3.307, 17.198], [2.443, 4.885, 21.766], [9.442, 8.669, 23.156], [0.846, -0.151, 16.663], [3.754, 2.287, 14.985], [0.693, 9.812, 23.582], [8.234, 4.017, 16.825], [4.308, 10.026, 18.294], [2.334, 6.011, 17.789], [2.44, 10.137, 21.763], [0.69, 0.753, 22.056], [2.441, 3.416, 23.159], [10.041, 3.249, 17.643], [5.944, 7.415, 21.567], [7.806, 8.995, 14.122], [6.014, 0.772, 17.91], [5.252, 3.617, 15.326], [6.167, 9.061, 19.017], [4.306, 3.424, 19.476], [0.861, 7.484, 15.263], [3.52, 7.691, 15.734], [4.242, 0.914, 19.929], [2.175, 9.652, 14.621], [9.685, 5.106, 15.593], [9.686, 7.059, 16.41], [2.328, 3.554, 17.804], [9.449, 5.714, 17.979], [0.121, 4.832, 13.028], [9.927, 9.656, 14.571], [7.091, 4.616, 15.141], [7.82, 10.084, 15.88], [4.142, 4.833, 17.98], [1.668, 4.088, 14.932], [2.819, 1.039, 17.828], [9.762, 0.942, 15.787], [8.654, 5.348, 13.697]]}, "run_times": ["melt and quench of 2 cells with the learned potential PET-MAD, 64 runs (166 atoms): 2,000 to 5,212 s each on 4 vCPUs (AMD EPYC, Intel Xeon).", "r²SCAN relaxation, 128 runs (166 atoms): 101 to 847 s each on 16 vCPUs (AMD EPYC, Intel Xeon).", "HSE06 single point, 4 runs (166 atoms): 490 to 643 s each on 16 vCPUs (AMD EPYC)."]}